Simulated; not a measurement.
{"formula": "FeWO4", "space_group": "P2/c", "property": "a calculation that gave no result", "of": "the paramagnet's gap, local moment and mass enhancement, from its frontier d bands alone", "method": {"name": "DMFT on the frontier bands, starting from the crystal as relaxed in r²SCAN+U (U = 2.5 eV on Fe and 3 eV on W)", "program": "Quantum ESPRESSO 7.5; our DFT code", "settings": {"bands": "r2scan", "kelvin": 600}, "in_general": "Dynamical mean-field theory, by quantum Monte Carlo without magnetic order, on only the r²SCAN d bands at the Fermi level, which must stand apart. U and J come from the constrained RPA, raised by 15% (PBEsol's by 30%) where only some d orbitals count. Only density–density terms are kept. Correlations between atoms, spin–orbit coupling and other bands, which may narrow a gap, are left out. Quantum ESPRESSO gives the bands, our DFT code U and J, w2dynamics the impurity's solution, and TRIQS the lattice sums. Our own scripts choose the bands, run the loop, fit the self-energy, and derive gaps, masses and γ."}, "notes": ["Its times may leave out other runs that it had begun."], "structure": {"cell": {"a": 4.763, "b": 5.686, "c": 4.995, "beta": 90.16}, "sites": [["Fe", "2e", 0, 0.1719, 0.25], ["W", "2f", 0.5, 0.68, 0.25], ["O", "4g", 0.2456, 0.1247, 0.6069], ["O", "4g", 0.2888, 0.3911, 0.0652]], "relaxed_in": "r²SCAN+U (U = 2.5 eV on Fe and 3 eV on W)", "starting_structure": "a measured one from the Crystallography Open Database"}, "notes_on_the_results": {"notes": ["In r²SCAN without spin, other bands cross Fe's d bands or pass the Fermi level beside them, and this tool doesn't disentangle bands, so neither some of the d orbitals nor all five can be treated alone."]}, "run_times": {"this_calculation": ["Quantum ESPRESSO, r²SCAN ground state and orbital-projected bands (12 atoms): 6.1 min on 16 vCPUs (AMD EPYC)."]}}